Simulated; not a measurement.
{"formula": "PtRhS4", "space_group": "C2/m", "property": "plasma frequency and Fermi velocity", "method": {"name": "r²SCAN+rVV10", "program": "The DFT code and BoltzTraP2 26.3.1", "known_error": "In our tests on 28 metals, its plasma frequencies missed the measured ones by 13% in the median and were mostly too high, most of all in the magnets Fe and FeSn, at 1.7 and 2.6 times the measured."}, "notes": ["BoltzTraP2 interpolated the bands from 551 irreducible k-points. The sums over the Fermi surface are at 300 K, without spin–orbit coupling. The plasma frequency is Drude's, unscreened. All electrons are taken to have one mean free path λ, which isn't calculated. Correlations that make electrons heavier are left out."], "structure": {"cell": {"a": 11.336, "b": 3.529, "c": 6.136, "beta": 122.66}, "sites": [["Pt", "2a", 0, 0, 0], ["Rh", "2d", 0, 0.5, 0.5], ["S", "4i", 0.1267, 0, 0.4617], ["S", "4i", 0.3734, 0, 0.0436]], "relaxed_in": "r²SCAN+rVV10", "starting_structure": "a calculated one from the Alexandria database"}, "values": {"plasma_frequency_eV": 3.49, "rms_fermi_velocity_1e5_m_per_s": 5.49, "resistivity_times_mean_free_path_1e-16_ohm_m2": 23.2, "lowest_plasma_frequency_eV": 2.71, "highest_plasma_frequency_eV": 3.98, "resistivity_times_mean_free_path_along_best_axis_1e-16_ohm_m2": 17.5, "resistivity_times_mean_free_path_along_worst_axis_1e-16_ohm_m2": 38.4}, "ground_state": {"method": "r²SCAN+rVV10", "program": "dft", "energy_above_hull_meV_per_atom": 59, "magnetic_order": "none"}, "notes_on_the_results": {"notes": ["The plasma frequency is 3.98 eV along b, 3.67 at 13° from c and 2.71 at 13° from the normal to the bc plane, with a root mean square of 3.49. On their own k-mesh, these sums have 0.27 states per eV and atom at the Fermi level.", "The resistivity times λ is 17.5 × 10⁻¹⁶ Ω m² along b, 21.7 at 15° from c and 38.4 at 15° from the normal to the bc plane, with a harmonic mean of 23.2."]}, "run_times": {"this_property": ["r²SCAN+rVV10 single point with band energies, 3 runs (6 atoms, 480 k-points): from 6 s (bands at 184 k-points) to 7 s (bands at 320 k-points) on 16 vCPUs (AMD EPYC), summing to 20 s.", "BoltzTraP2, band interpolation and Boltzmann transport, 2 runs (6 atoms, 3 bands): 8 s (184 irreducible k-points) and 8 s (551 irreducible k-points) on 4 vCPUs (Intel Xeon).", "Together these used 6.4 vCPU-minutes."]}}